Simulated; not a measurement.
{"formula": "BaAl2Sb2", "space_group": "R-3m", "property": "Mössbauer parameters", "of": {"nucleus": "121Sb"}, "method": {"name": "r²SCAN+rVV10", "program": "dft", "known_error": "In our tests its isomer shifts missed 16 measured ones by 0.5 mm/s on average, and its quadrupole couplings missed 83 measured ones of various elements, three of them Sb's, by 10% in the median."}, "notes": ["The parameters are for atoms at rest. Velocities are for the γ ray of 37.13 keV. The coupling is eQVzz, for the ground level's tabulated quadrupole moment Q of −543 mb (Stone, IAEA, INDC(NDS)-0833, 2021).", "The isomer shift is against InSb, from the density at the nucleus by a straight line that is fitted to the measured shifts of 16 sites. In our tests that line put InSb itself at +0.47 mm/s, and not at zero. How well it ranks similar crystals hasn't been tested.", "Spin–orbit coupling is left out, which can move the gradients at and beside Sb. In our tests it moved some heavy elements' by next to nothing, and Bi's in Bi₂Se₃ by over half."], "caution": "The crystal's structure or ground state is in some doubt; see the notes after the results.", "structure": {"cell": {"a": 4.427, "c": 27.811}, "sites": [["Ba", "3a", 0, 0, 0], ["Al", "6c", 0, 0, 0.4543], ["Sb", "6c", 0, 0, 0.2485]], "relaxed_in": "r²SCAN+rVV10", "starting_structure": "a calculated one from the Alexandria database"}, "values": {"sites": {"Sb": {"isomer_shift_mm_per_s": 1.22, "quadrupole_coupling_mm_per_s": 5.2, "Vzz_1e21_V_per_m2": -11.9, "asymmetry": 0, "Vzz_axis": "along c"}}}, "ground_state": {"method": "r²SCAN+rVV10", "program": "dft", "energy_above_hull_meV_per_atom": 52, "magnetic_order": "none"}, "notes_on_the_results": {"notes": ["By Löwdin's projections, Sb's valence shell holds 1.44 s and 3.73 p electrons, of which the p orbital along the axis of Vzz holds 1.35 electrons, and the two across it 1.19 each on average. These counts move charge from anions to cations, so they compare only between sites with like neighbours, and to about 0.03 electron. In our tests an imbalance of under 0.2 electron followed the gradient poorly. In a few test crystals an s electron was worth about −19 mm/s of shift, and a p electron +1.", "The remaining notes are on the crystal's structure and ground state.", "The ground state's bands, in r²SCAN+rVV10, touch or overlap only slightly, and that functional can close a real gap."]}, "run_times": {"this_property": ["r²SCAN+rVV10 single point with electric field gradients (5 atoms, 2,700 k-points): 9 s on 16 vCPUs (AMD EPYC).", "r²SCAN+rVV10 single point with electric field gradients (5 atoms, 1,350 k-points): 16 s on 4 vCPUs (AMD EPYC).", "r²SCAN+rVV10 single point (5 atoms, 722 k-points): 14 s on 4 vCPUs (AMD EPYC).", "Together these used 4.4 vCPU-minutes."]}}